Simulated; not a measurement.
{"formula": "La3Au2Zn9", "space_group": "Immm", "property": "relaxed structure and formation energy", "method": {"name": "r²SCAN", "program": "dft", "known_error": "On alloys and other crystals with few anions or none in our tests, it missed measured formation enthalpies by 0.05 eV per atom and volumes by 1.5% on average. Its competing phases and elements may have used any of our builds. Put on one zero, their energies agreed within 0.13 meV per atom in nine of ten, but about one magnetic run in fifty ended in another state."}, "notes": ["A learned potential took the relaxation's first steps, and DFT finished it. No distortion of lower symmetry was looked for, except any that an order of spins or orbitals brings, so the crystal may be unstable against one.", "The values with spin–orbit coupling rest on a further run, with no atom moved. All the others leave it out.", "The hull is built from a list of measured and predicted phases of these elements, in the same method. Most of those were relaxed by a learned potential and then loosely by DFT, which in a few left the potential's cell as it was.", "In our tests the cohesive energies of 22 transition metals missed by 0.4 eV per atom on average, and a compound carries its elements' errors in proportion.", "The states at the Fermi level are averaged over about 0.1 eV.", "A label such as La1 counts that element's sites, in the structure's order.", "The formation energy is relative to double hcp La, fcc Au and hcp Zn.", "Our list of phases has no other structure of this formula, so none was compared."], "values": {"formation_energy_eV_per_atom": -0.444, "energy_above_hull_meV_per_atom": 48, "cohesive_energy_eV_per_atom": 2.72, "band_gap_eV": 0.0, "states_at_fermi_level_per_eV_per_atom": 0.56, "unenhanced_sommerfeld_coefficient_mJ_per_K2_per_mol_of_atoms": 1.33, "density_g_per_cm3": 8.52, "volume_Å3_per_atom": 19.49, "magnetic_order": "none", "formation_energy_with_spin_orbit_eV_per_atom": -0.452, "band_gap_with_spin_orbit_eV": 0.0, "states_at_fermi_level_with_spin_orbit_per_eV_per_atom": 0.56, "dimensions_of_bonding": 3, "is_polar": false, "nearest_neighbours_Å": {"Zn–Zn": 2.55, "Au–Zn": 2.65, "La–Zn": 3.1}, "neighbours": {"La1": "12 Zn (4 at 3.13 and 8 at 3.42 Å) and 4 Au at 3.48 Å", "La2": "14 Zn at 3.10 to 3.47 Å and 2 Au at 3.24 Å", "Au": "8 Zn (2 at 2.65, 4 at 2.87 and 2 at 2.91 Å) and 4 La (2 at 3.24 and 2 at 3.48 Å)", "Zn1": "4 Zn at 2.66 Å, 4 Au at 2.91 Å and 4 La at 3.47 Å [cuboctahedron]", "Zn2": "4 Zn (2 at 2.62, 1 at 2.66 and 1 at 2.77 Å), 2 Au at 2.87 Å and 4 La (2 at 3.10, 1 at 3.13 and 1 at 3.43 Å)", "Zn3": "4 Zn (1 at 2.55, 2 at 2.62 and 1 at 2.77 Å), 1 Au at 2.65 Å and 5 La (2 at 3.16, 1 at 3.28 and 2 at 3.42 Å)"}, "shortest_distances_of_other_pairs_Å": {"Au–Au": 3.72}, "lowest_mixture_of_other_formulas": [{"formula": "La3Zn22", "space_group": "I4_1/amd", "share_of_atoms": 0.536, "formation_energy_eV_per_atom": -0.314, "structure_is_from": "the Materials Project"}, {"formula": "LaAuZn", "space_group": "Pnma", "share_of_atoms": 0.429, "formation_energy_eV_per_atom": -0.725, "structure_is_by_analogy": true}, {"formula": "LaZn4", "space_group": "Cmcm", "share_of_atoms": 0.036, "formation_energy_eV_per_atom": -0.372, "structure_is_from": "the Materials Project"}], "energy_above_that_mixture_meV_per_atom": 48}, "structure": {"cell": {"a": 4.481, "b": 9.057, "c": 13.444}, "sites": [["La", "2a", 0, 0, 0], ["La", "4i", 0, 0, 0.3028], ["Au", "4h", 0, 0.2054, 0.5], ["Zn", "2d", 0.5, 0, 0.5], ["Zn", "8l", 0, 0.2827, 0.1333], ["Zn", "8l", 0, 0.3594, 0.3328]], "relaxed_in": "r²SCAN", "before_relaxation": {"source": "a calculated one from the Alexandria database", "space_group": "Immm", "cell": {"a": 4.544, "b": 9.113, "c": 13.516}, "sites": [["La", "2a", 0, 0, 0], ["La", "4i", 0, 0, 0.3036], ["Au", "4h", 0, 0.2078, 0.5], ["Zn", "2d", 0.5, 0, 0.5], ["Zn", "8l", 0, 0.2824, 0.135], ["Zn", "8l", 0, 0.3599, 0.3313]]}}, "notes_on_the_results": {"notes": ["The relaxed crystal is itself among the listed phases, one from Alexandria.", "No lower state came from starting with parallel spins."]}, "run_times": {"relaxation_and_ground_state": ["The learned potential PET-MAD, first guess at the structure, which DFT may not use (14 atoms): 12 s on 4 vCPUs (AMD EPYC).", "r²SCAN single point, 2 runs (14 atoms): 15 s (135 k-points, light settings) and 30 s (45 k-points, spin-polarised) on 4 vCPUs (AMD EPYC).", "r²SCAN single point, 3 runs (14 atoms): from 11 s (135 k-points, spin-polarised, light settings) to 14 s (324 k-points) on 16 vCPUs (AMD EPYC), summing to 37 s.", "r²SCAN relaxation (14 atoms, 135 k-points, 5 steps): 13 s on 16 vCPUs (AMD EPYC).", "r²SCAN single point with band energies (14 atoms, 144 k-points, bands at 135 k-points): 18 s on 16 vCPUs (AMD EPYC).", "r²SCAN single point with density of states (14 atoms, 135 k-points, 1,080-point k-mesh for the density of states): 18 s on 16 vCPUs (AMD EPYC).", "r²SCAN+SOC single point with density of states (14 atoms, 135 k-points, 1,080-point k-mesh for the density of states): 63 s on 16 vCPUs (AMD EPYC).", "Together these used 44 vCPU-minutes."]}}